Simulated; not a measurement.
{"formula": "Sc4FeIn3", "space_group": "P4/mmm", "property": "plasma frequency and Fermi velocity", "method": {"name": "r²SCAN", "program": "The DFT code and BoltzTraP2 26.3.1", "known_error": "In our tests on 28 metals, its plasma frequencies missed the measured ones by 13% in the median and were mostly too high, most of all in the magnets Fe and FeSn, at 1.7 and 2.6 times the measured."}, "notes": ["BoltzTraP2 interpolated the bands from 450 irreducible k-points. The sums over the Fermi surface are at 300 K, without spin–orbit coupling. The plasma frequency is Drude's, unscreened. All electrons are taken to have one mean free path λ, which isn't calculated. Correlations that make electrons heavier are left out.", "These are the figures of the magnetic order that is given, and can change much with that order.", "The remaining notes are on the crystal's structure and ground state.", "r²SCAN puts the magnetic metals Cr, Fe and Co too low in energy beside many of their compounds, so one that has been made can seem unstable, most of all where that element is among its competing phases.", "r²SCAN can give a metal moments that are too large, or that the real one lacks, and can choose the wrong order."], "structure": {"cell": {"a": 3.276, "c": 15.566}, "sites": [["Sc", "2g", 0, 0, 0.0977], ["Sc", "2g", 0, 0, 0.3654], ["Fe", "1c", 0.5, 0.5, 0], ["In", "1d", 0.5, 0.5, 0.5], ["In", "2h", 0.5, 0.5, 0.2321]], "relaxed_in": "r²SCAN", "starting_structure": "a calculated one from the Alexandria database"}, "values": {"plasma_frequency_eV": 3.17, "rms_fermi_velocity_1e5_m_per_s": 3.78, "resistivity_times_mean_free_path_1e-16_ohm_m2": 21.1, "lowest_plasma_frequency_eV": 0.81, "highest_plasma_frequency_eV": 3.84, "resistivity_times_mean_free_path_along_best_axis_1e-16_ohm_m2": 14.6, "resistivity_times_mean_free_path_along_worst_axis_1e-16_ohm_m2": 188}, "ground_state": {"method": "r²SCAN", "program": "dft", "energy_above_hull_meV_per_atom": 42, "magnetic_order": "antiferromagnetic"}, "notes_on_the_results": {"notes": ["The plasma frequency is 3.84 eV in the ab plane and 0.81 along c, with a root mean square of 3.17. On their own k-mesh, these sums have 0.56 states per eV and atom at the Fermi level.", "The resistivity times λ is 14.6 × 10⁻¹⁶ Ω m² in the ab plane and 188 along c, with a harmonic mean of 21.1."]}, "run_times": {"this_property": ["r²SCAN single point with band energies, 7 runs (16 atoms, 256 k-points, spin-polarised): from 26 s (bands at 36 k-points) to 1.9 min (bands at 320 k-points) on 16 vCPUs (AMD EPYC), summing to 8.0 min.", "BoltzTraP2, band interpolation and Boltzmann transport, 4 runs (16 atoms, 28 bands): from 8 s (36 irreducible k-points) to 13 s (450 irreducible k-points) on 4 vCPUs (AMD EPYC), summing to 42 s.", "Together these used 2.2 vCPU-hours."]}}